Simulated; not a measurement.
{"step": "Co(tmeda)Cl2* + AlH(CH3)2* → Co(tmeda)Cl* + AlH(CH3)2Cl*", "abbreviations": {"tmeda": "tetramethylethylenediamine, C6H16N2"}, "face": "CoAl(110)", "about": "Part of a network of reactions for the thermal atomic layer deposition of CoAl on itself. The slab was cut from the crystal at rev-vdW-DF2's lattice (a = 2.839 Å), and is 6.2 Å thick, with its lowest 50% of atoms held and Al and Co outermost. It's the face that NiAl and RhAl have lowest in rev-vdW-DF2, and its surface energy is 5% above that of CoAl's own lowest, (210), at the middle of the film's range of chemical potentials. In rev-vdW-DF2's tests of this slab with Cl, CO and an adatom, a finer k-mesh than the energies' moved an energy of adsorption by up to 0.02 eV (0.8%), a wider cell (where the site was the same) by 0.006 eV (0.3%), and more held layers by 0.04 eV (1.9%), where the percentages are of those energies' mean size. The clean slab has no moment in rev-vdW-DF2, but r²SCAN+rVV10 has a magnetic state that is 41 meV an atom lower, which isn't used.", "method": "Plane-wave PAW DFT in our DFT code. rev-vdW-DF2 made the structures and vibrations, from starts that learned potentials proposed, and r²SCAN+rVV10, optB88-vdW and RPBE are single points on those structures. optB88-vdW is close kin to rev-vdW-DF2, so their agreement shows little, and RPBE has no dispersion, so it binds large fragments too weakly. A star marks what is adsorbed. Each fragment is alone in its cell on a clean face, where a film that grows is crowded and rough. Energies are electronic, with no zero-point energy unless they say so. The slab is Al56Co56, with its lowest 56 atoms held, in a cell of 1.60 nm² by 25 Å, with a dipole correction. Its k-mesh is 2×2 shifted for structures and 2×2 shifted for energies, which are extrapolated from a Gaussian smearing of 0.2 eV. Each energy had a search for lower electronic states. rev-vdW-DF2's also tested for a magnet, and the other methods have spin only where it found one. Wavenumbers are with the slab held still, so by the reduced mass the stretch of a bond to one of its atoms is too low, by up to about half where that atom is much the lighter. Reactants and products are each at their lowest found, and apart, from runs that aren't among those timed here. For a metal complex that any cycle doses, a whole silane, H2, O2, O3 and N2O, that is only among the forms in which it lands from the gas. Atoms count as bonded within 1.22 times the sum of their covalent radii plus 0.1 Å, and hollows of different stacking aren't told apart.", "search": "The learned potential PET-MAD began 36 scans and 80 guesses with the bonds half made, and refined the lowest, which it also tried at 24 other places. Another learned potential climbed from 32 copies of the lowest tops. DFT tried 2 of the lowest paths, and a lower one may exist. Moves between sites and conformers are taken to be faster than the step. One calculator jumped between all these structures, which is the likely cause of any warning on its trajectory's energy.", "known_errors": ["Against 15 barriers of small molecules on Ru, Rh, Ir and NiAl, derived from measurements (three are those of functionals that match molecular beams, one of them RPBE), the mean absolute error was 0.41 eV (46% of the mean size) in rev-vdW-DF2, 0.50 (55%) in r²SCAN+rVV10, 0.35 (39%) in optB88-vdW and 0.16 (18%) in RPBE. On average rev-vdW-DF2 put the 7 from the gas 0.56 eV (77%) too low, the 5 splittings on the surface 0.29 eV (31%) too low and the 3 recombinations 0.28 eV (22%) too high. In rev-vdW-DF2, 29 differences between them of over 0.2 eV (0.87 on average) were 58% off, and 86% had the right sign. So rev-vdW-DF2 missed our pass mark (0.2 eV and 25%, with differences under 50% off and 85% right in sign). RPBE met it. Trends between faces are barely tested. No measured case had a halogen, a precursor or a large ligand, or was on Mo or a silicide.", "In all 26 whole reactions that were checked against tabulated enthalpies (of metal halides, carbonyls and RuO₄), all four methods put the way from the gaseous precursor to the film too far uphill, by a mean 1.6 to 1.9 eV a molecule (47% to 57% of the mean size). Their spread doesn't show this error, and how it's shared among the steps is unknown.", "A random 162 steps were searched again on PET-MAD alone, about three times as hard and from another seed. In rev-vdW-DF2 its top was over 0.1 eV lower (about 14% of a typical barrier) in 24, and that much higher in 11. Only 10 of the lower ones were converged saddles that lead to the products, and those were at most 0.5 eV lower.", "As a test of the program alone, VASP made r²SCAN+rVV10 single points on the same structures for 1099 steps of smaller fragments without spin. Its barriers differed from our DFT code's by a mean 0.004 eV (0.6% of their mean size), and by at most 0.03."], "outcome": "On the lowest proposed path DFT couldn't converge this step's saddle, so the barrier is only an estimate, which may be too high or too low. The top is no stationary point: DFT relaxed it with its reacting coordinates held where PET-MAD's path was highest, and with springs on any other bond within the adsorbate that was about to part. ", "reaction_energy_eV": {"rev-vdW-DF2": -0.42, "optB88-vdW": -0.45, "RPBE": -0.34, "signs": "agree"}, "in_rev-vdW-DF2": {"apart": {"Co(tmeda)Cl2*": "Co to 1 Al and 1 Co; Cl to 2 Al and 1 Co; Cl to 1 Co", "AlH(CH3)2*": "Al to 2 Al and 2 Co; H to 1 Co", "AlH(CH3)2Cl*": "Al to 2 Al and 1 Co; Cl to 1 Co; H to 1 Co", "Co(tmeda)Cl*": "Co to 2 Al and 1 Co; Cl to 1 Co"}, "at_the_top": {"bonds_to_the_slab_Å": {"Co1–Al(s)": [2.42, 2.55], "Co1–Co(s)": [2.55], "Cl26–Co(s)": [2.3], "Cl26–Al(s)": [2.38, 2.69], "Cl27–Co(s)": [2.42], "Cl27–Al(s)": [2.56], "Al28–Co(s)": [2.46, 2.5], "Al28–Al(s)": [2.63, 2.92], "C33–Al(s)": [2.39], "H37–Co(s)": [1.53]}, "own_bonds_Å": {"Co1–N6": 2.19, "C2–N6": 1.48, "N6–C7": 1.48, "N6–C11": 1.49, "C11–C14": 1.51, "Co1–N17": 2.29, "C14–N17": 1.48, "N17–C18": 1.48, "N17–C22": 1.48, "Co1–Cl27": 2.53, "Al28–C29": 1.98, "Al28–C33": 2.13, "Al28–H37": 1.89}, "bader_charge_e": -1.1, "bader_charges_e": {"Co1": 0.12, "C2": 0.3, "N6": -0.94, "C7": 0.29, "C11": 0.3, "C14": 0.3, "N17": -0.94, "C18": 0.29, "C22": 0.29, "Cl26": -0.75, "Cl27": -0.65, "Al28": 2.03, "C29": -0.67, "C33": -0.79}, "work_function_eV": {"clean": 5.01, "with_it": 3.74}, "d_band_centre_of_the_bonded_atoms_when_clean_eV": -0.72, "moment_of_the_cell_μB": 3.35}}, "notes": ["Whatever has over nine atoms other than H is in a wider cell than the rest. Each energy is taken against its own cell's clean slab.", "Past the top further bonds part, to give Co(tmeda)* + Al(CH3)2Cl* + Cl* + H*, so the path doesn't end at the equation's products, and any backward rate follows only from detailed balance."], "doubts": ["Some of these results are doubtful; see the notes after them."], "notes_on_the_results": {"doubts": ["Co(tmeda)Cl2* has a moment, but r²SCAN+rVV10 would make the whole slab a magnet. So that method ran without spin, and its energy includes rev-vdW-DF2's change with spin, of -0.65 eV.", "Co(tmeda)Cl2* has a moment in RPBE that differs from rev-vdW-DF2's by over 2 μB, so that energy may include the slab's own magnetism.", "Co(tmeda)Cl* has a moment, but r²SCAN+rVV10 would make the whole slab a magnet. So that method ran without spin, and its energy includes rev-vdW-DF2's change with spin, of -0.22 eV.", "The top has a moment, but r²SCAN+rVV10 would make the whole slab a magnet. So that method ran without spin, and its energy includes rev-vdW-DF2's change with spin, of -0.46 eV."]}, "run_times": ["a search for a fragment's poses with the learned potential PET-MAD (139 atoms): 1,098 s on 16 vCPUs (AMD EPYC).", "a search for a step's saddles with the learned potential PET-MAD (149 atoms): 7,069 s on 16 vCPUs (AMD EPYC).", "rev-vdW-DF2 search for a saddle and its ends in our DFT code, with the learned potential PET-MAD choosing the steps (149 atoms): 13,639 s on 16 vCPUs (AMD EPYC).", "rev-vdW-DF2 relaxation of a slab in our DFT code (112 atoms): 90 s on 16 vCPUs (AMD EPYC).", "rev-vdW-DF2 single point on a slab in our DFT code, with a search for lower electronic states, 4 runs (112 to 149 atoms): 39 to 1,477 s each on 16 vCPUs (AMD EPYC, Intel Xeon).", "r²SCAN+rVV10 single point on a slab in our DFT code, with a search for lower electronic states, 2 runs (112 to 149 atoms): 229 to 422 s each on 16 vCPUs (AMD EPYC, Intel Xeon).", "optB88-vdW single point on a slab in our DFT code, with a search for lower electronic states, 2 runs (112 to 149 atoms): 59 to 826 s each on 16 vCPUs (AMD EPYC).", "RPBE single point on a slab in our DFT code, with a search for lower electronic states, 2 runs (112 to 149 atoms): 37 to 888 s each on 16 vCPUs (AMD EPYC).", "searches for saddles and their ends with a learned potential, and not DFT (149 atoms): 54 s on one shared H100.", "rev-vdW-DF2 force constants of an adsorbate by finite differences in our DFT code, 7 runs (149 atoms): 1,433 to 3,194 s each on 16 vCPUs (AMD EPYC, Intel Xeon)."]}